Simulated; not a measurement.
{"formula": "NbS4", "space_group": "C2/c", "property": "surface energy and band edges", "of": {"face": "(1 0 -1)", "termination": "S, with 2 S at 0.25 Å and S at 1.54 Å beneath it as cut"}, "method": {"name": "r²SCAN+rVV10 on a slab, with HSE06 for the band edges that are marked so", "program": "dft", "known_error": "In our tests on ten faces, ionisation energies were on average 0.4 eV off in HSE06 and 0.8 in r²SCAN, and up to 1.1 and 1.7 too low (MgO), and seven faces' affinities 0.3 and 0.4 eV off on average, and up to 0.9 and 1.2; the surface energy is untested."}, "notes": ["Layers, chains or molecules can stay where the learned potential left them, with forces under the limit, so the outer atoms' moves are unsure.", "The cut isn't flat, but goes round some atoms.", "The cut breaks no bond between nearest neighbours.", "The slab is bare and stoichiometric. A learned potential (PET-OMat) chose its cut and starting positions, from which r²SCAN+rVV10 relaxed it, with its middle held. A reconstruction may have been missed."], "caution": "The crystal's structure or ground state is in some doubt; see the notes after the results.", "values": {"surface_energy_J_per_m2": 0.18, "ionisation_energy_eV": 4.9, "electron_affinity_eV": 3.81, "ionisation_energy_hse06_eV": 5.19, "electron_affinity_hse06_eV": 3.59, "gap_at_face_eV": 1.09, "tensile_surface_stress_averaged_over_directions_N_per_m": 0.1, "outer_atoms_move_out_from_slab_middle_A": {"S": 0.06}}, "structure": {"cell": {"a": 13.261, "b": 10.491, "c": 7.012, "beta": 112.78}, "sites": [["Nb", "8f", 0.133, 0.2516, 0.3828], ["S", "8f", 0.0114, 0.1539, 0.019], ["S", "8f", 0.03, 0.3488, 0.0361], ["S", "8f", 0.2265, 0.3099, 0.7564], ["S", "8f", 0.2474, 0.4407, 0.5558]], "relaxed_in": "r²SCAN+rVV10", "starting_structure": "a guess, made by putting other elements into another crystal's structure, and relaxing or resizing it with learned potentials", "slab": {"atoms": 100, "thickness_A": 17.3, "surface_cell": {"a": 10.49, "b": 12.37, "gamma": 90.0}}}, "ground_state": {"method": "r²SCAN+rVV10", "program": "dft", "energy_above_hull_meV_per_atom": 16, "magnetic_order": "none"}, "notes_on_the_results": {"notes": ["The remaining notes are on the crystal's structure and ground state.", "Learned potentials relaxed some other structures of this formula and put them higher, and DFT didn't calculate them, so one may still be lower.", "At its size, the gap in r²SCAN+rVV10 is typically 20 to 40% too narrow, by our tests, and can be under half the real one."]}, "run_times": {"this_property": ["The learned potential PET-OMat, first guess at the structure, which DFT may not use (20 atoms): 11 s on 4 vCPUs (AMD EPYC).", "The learned potential PET-OMat, screening and relaxations of candidate slabs, 3 runs (at most 128 atoms): from 95 s (1 face) to 8.1 min (13 faces) on 16 vCPUs (AMD EPYC), summing to 13 min.", "r²SCAN+rVV10 relaxation in a fixed cell, 6 runs (cell with vacuum): from 25 s (40 atoms, 4 k-points, 7 steps) to 61 s (100 atoms, 4 k-points, 4 steps) on 16 vCPUs (AMD EPYC), summing to 3.6 min.", "r²SCAN+rVV10 single point, 10 runs: from 6 s (20 atoms, 45 k-points) to 39 s (100 atoms, 4 k-points, cell with vacuum) on 16 vCPUs (AMD EPYC), summing to 2.6 min.", "r²SCAN+rVV10 single point, 2 runs: 13 s (20 atoms, 30 k-points) and 24 s (40 atoms, 2 k-points, cell with vacuum) on 4 vCPUs (AMD EPYC).", "r²SCAN+rVV10 single point with band energies, 3 runs (cell with vacuum): from 45 s (60 atoms, 9 k-points, bands at 17 k-points) to 70 s (100 atoms, 4 k-points, bands at 12 k-points) on 16 vCPUs (AMD EPYC), summing to 2.9 min.", "r²SCAN+rVV10 single point with band energies, 2 runs (20 atoms, bands at 1 k-point): 10 s (18 k-points) and 14 s (36 k-points) on 4 vCPUs (AMD EPYC).", "HSE06 single point with band energies (20 atoms, 36 k-points, bands at 5 k-points): 28 s on 32 vCPUs (AMD EPYC).", "HSE06 single point, 2 runs (40 atoms, cell with vacuum): 2.5 min (2 k-points) and 10 min (4 k-points) on 16 vCPUs (AMD EPYC).", "HSE06 single point (60 atoms, 2 k-points, cell with vacuum): 17 min on 32 vCPUs (AMD EPYC).", "Together these used 18 vCPU-hours.", "These runs were for 3 cuts of its faces together."]}}